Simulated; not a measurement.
{"formula": "Mg2Cu3Si", "space_group": "P6_3/mmc", "property": "dilute substitutional solute", "of": {"solute": "Sn"}, "method": {"name": "r²SCAN supercell, relaxed in a fixed cell and corrected for its strain", "program": "dft", "known_error": "In pure non-magnetic metals, plain r²SCAN missed 22 measured heats of solution by 0.13 eV on average and up to 0.5, 32 changes of volume by 0.6 Å³ and up to 3.8, with transition metals' the worst, and 18 bindings with a vacancy by 0.07 eV and up to 0.2, and all three heats at saturation were 0.3 to 0.7 eV too high; no compound was checked."}, "notes": ["One atom of Sn took the place of one of Si or Mg or Cu in a supercell of 48 atoms that repeats every 9.3 Å, and the atoms were relaxed in the fixed cell. Each of three unlike sites was calculated."], "caution": "Some of these results are doubtful; see the notes after them.", "values": {"replaces": "Si", "heat_of_solution_from_its_element_eV": -0.08, "chemical_potential_of_the_replaced_atom_for_that_heat_from_its_element_eV": -0.85, "heat_of_solution_at_saturation_eV": 0.27, "change_of_volume_Å3_per_solute_atom": 12.2}, "structure": {"cell": {"a": 4.977, "c": 7.821}, "sites": [["Mg", "4f", "1/3", "2/3", 0.0607], ["Cu", "6h", 0.8316, 0.6632, 0.25], ["Si", "2a", 0, 0, 0]], "relaxed_in": "r²SCAN", "starting_structure": "a calculated one from the Materials Project"}, "ground_state": {"method": "r²SCAN", "program": "dft", "energy_above_hull_meV_per_atom": 0, "magnetic_order": "none"}, "notes_on_the_results": {"notes": ["Its heat of solution on Si is −0.08 eV, counted from grey Sn (space group Fd-3m), so dissolving it gives off heat. That is for the growth of the host that favours the solute most, with a chemical potential, counted from the element at 0 K, of −0.85 eV for Si, in equilibrium with solid MgCu₂ from the Materials Project and solid Mg₂Cu from the Materials Project. The heat would be 0.71 eV on Mg and 1.49 eV on Cu, in the growth that favours each. So those differences needn't be site preferences. The Sn prefers the site of Si to that of Mg by 1.28 eV where the host is grown poorest in Si, the site of Si to that of Mg by 0.11 eV where it is poorest in Mg, and the site of Si to that of Mg by 1.10 eV where it is poorest in Cu. At saturation the heat on Si is 0.27 eV, with chemical potentials, counted from the elements at 0 K, of −0.24 eV for Sn and −0.75 eV for Si, in equilibrium with solid MgCu₂ from the Materials Project and solid MgCuSn from the Materials Project. The higher the heat at saturation, the less dissolves. r²SCAN puts grey tin about 0.1 eV too low beside the metal, which raises a heat that is counted from it.", "With the Sn on Si, relaxing moves the nearest atoms: 6 Cu by 0.14 Å outwards; 6 Mg by 0.06 Å outwards. The Sn stays on the site, and as nearest neighbours has 6 Cu at 2.57 Å and 6 Mg at 2.97 Å. By the cell's stress and the host's bulk modulus, each atom of Sn would swell the crystal by 12.2 Å³, or 88% of a mean atom's volume. For the fixed cell's strain, 0.05 eV has been taken off its energy there. For a large misfit, larger cells changed the heats by up to 0.2 eV in our three tests, and may change them by more. This state has no moments, and no run started with one on the solute.", "On Mg the Sn would change the volume by +3.9 Å³, and has 9 Cu at 2.85 to 2.89 Å, 4 Mg at 2.95 to 3.08 Å and 3 Si at 3.01 Å. On Cu it would change the volume by +15.2 Å³, and has 4 Cu at 2.50 to 2.62 Å, 2 Si at 2.65 Å and 6 Mg at 2.93 to 2.99 Å.", "No site between the atoms was calculated. Each cell was relaxed again after the Sn had been pushed 0.3 Å off its place, so that no symmetry could hold it. That gained no more than 0.02 eV. A lower form may still have been missed. Zero-point motion and the entropy of vibrations are left out."]}, "run_times": {"this_property": ["Choice of a supercell: 3 s on 16 vCPUs (AMD EPYC).", "r²SCAN single point (12 atoms, 960 k-points): 2.8 min on 4 vCPUs (Intel Xeon Platinum 8488C).", "r²SCAN single point, 8 runs: from 34 s (12 atoms, 960 k-points) to 3.2 min (48 atoms, 240 k-points) on 16 vCPUs, summing to 12 min.", "r²SCAN relaxation in a fixed cell, 9 runs (48 atoms, 3×3×3 k-mesh): from 23 s (4 steps) to 1.8 min (5 steps) on 16 vCPUs, summing to 8.7 min.", "Together these used 5.8 vCPU-hours.", "Its runs, timed or not, include those on the perfect crystal, but not any shared ones behind its elements' energies and its competing phases."]}}